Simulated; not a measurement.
{"formula": "Mg2Al2Se5", "space_group": "P-3m1", "property": "point defect", "of": {"defect": "Mg on Al's site"}, "method": {"name": "HSE06 supercell at one k-point, with the atoms held where r²SCAN+rVV10 left them after a search in PBEsol, and corrected for its size", "program": "VASP 6.6.1, with our DFT code for the band gap and the permittivities, and pydefect 0.10.1 for the correction", "known_error": "This sort of defect wasn't checked systematically, but donors' levels deeper than 0.1 eV were 0.3 eV from measured ones on average, and anion vacancies' 0.5 eV; it binds localised holes less deeply than our study in r²SCAN, by up to 2 eV in the widest gaps."}, "notes": ["Charges from +1 to −1 were calculated, in a supercell of 63 atoms whose images lie 10.2 Å apart. There, at one mean-value k-point, away from Γ, VASP relaxed ten defect structures with PBEsol, and then, with r²SCAN+rVV10, the best at each charge that the defect held. A relaxation stops, often at its first step in the second functional, once it is predicted to gain under 4 meV more in the first or 8 meV in the second, and that gain is counted. One that runs out of steps may have up to 50 meV left. The size correction (after Kumagai and Oba) uses a static permittivity of 7.3 to 10.5 by axis.", "Only the nearest neighbours are listed, so longer bonds may be left out.", "The remaining notes are on the crystal's structure and ground state.", "The gap in r²SCAN+rVV10 is typically 20 to 30% too narrow, by our tests."], "caution": "Some of these results are doubtful; see the notes after them.", "structure": {"cell": {"a": 3.873, "c": 16.034}, "sites": [["Mg", "2d", "1/3", "2/3", 0.099], ["Al", "2d", "1/3", "2/3", 0.67], ["Se", "1a", 0, 0, 0], ["Se", "2d", "1/3", "2/3", 0.3956], ["Se", "2d", "1/3", "2/3", 0.8126]], "relaxed_in": "r²SCAN+rVV10", "starting_structure": "a calculated one from the Materials Project"}, "values": {"host_band_gap_eV": 2.13, "stable_charges": [0, -1], "further_charges_may_be_stable": true, "transition_levels": [{"charges": "0/-1", "above_valence_band_eV": null, "below_conduction_band_eV": null}]}, "ground_state": {"method": "r²SCAN+rVV10", "program": "our DFT code", "energy_above_hull_meV_per_atom": 17, "magnetic_order": "none"}, "notes_on_the_results": {"notes": ["VASP then ran HSE06 on three of the defect's structures and on the perfect cell, with the atoms held. Those are the states that were stable in r²SCAN or might become so, and the hybrid hasn't tested any other charge. The valence-band top is the perfect cell's highest level, moved by r²SCAN's step from its k-point to the true top, and the gap of 2.1 eV is HSE06's by our DFT code.", "As the Fermi level rises through the gap, the defect's charge goes from 0 to −1. (0/−1) isn't settled: at a charge of 0, the study in r²SCAN, with self-interaction taken out, traps its hole, and the hybrid binds it less than that study does, and by under 0.6 eV if at all, on a structure from that study. It isn't known whether the defect can turn positive.", "Counting from the valence-band top, the study from r²SCAN+rVV10's energies, in the same gap, has (0/−1) at 0.57 eV. That study's energy at a charge of 0 isn't plain r²SCAN's, whose self-interaction tends to spread a carrier. The trapped hole's energy is taken from its orbital, as calculated in the same structure without that carrier.", "At a charge of −1, it has 4 Se at 2.43 to 2.61 Å, where Al had 4 Se at 2.29 to 2.47 Å.", "With self-interaction taken out, the study in r²SCAN traps a hole 0.57 eV from the valence-band top, at a charge of 0. Methods can differ by half an eV or more on such a carrier, even on one structure.", "These further numbers aren't settled. A state at a charge of 0 isn't counted, since a carrier is bound less than in r²SCAN with its self-interaction taken out. If it is counted, then by HSE06's own states, at 0 and −1, (0/−1) lies 0.21 eV above the valence-band top. At a charge of 0 another structure lies 0.01 eV lower, but there a carrier has a wide orbital, which in so small a cell gains too much by exchange with itself.", "No starting structure put a second hole into the first one's distortion, so a state with two may lie lower than any here, which would deepen its level or add one."]}, "run_times": {"this_property": ["Our DFT code, r²SCAN single point, 2 runs (9 atoms): 9 s (72 k-points) and 9 s (225 k-points) on 4 vCPUs (AMD EPYC).", "Our DFT code, r²SCAN single point with band energies, 2 runs (9 atoms, 72 k-points): 9 s (bands at 3 k-points) and 12 s (bands at 55 k-points) on 4 vCPUs (AMD EPYC).", "Our DFT code, HSE06 single point with band energies (9 atoms, 72 k-points, bands at 1 k-point): 37 s on 16 vCPUs (AMD EPYC).", "Our DFT code, r²SCAN single point with band energies (9 atoms, 144 k-points, bands at 4 k-points): 7 s on 4 vCPUs (AMD EPYC).", "Our DFT code, r²SCAN DFPT Γ-point phonons, permittivity and Born charges with their ground state (9 atoms, 98 k-points, 300-point k-mesh for the density and further k-points of its own for the field's response): 44 s on 16 vCPUs (AMD EPYC).", "pydefect, finite-size charge corrections, 15 runs: 3 to 6 s each on 4 vCPUs (AMD EPYC), summing to 64 s.", "Its runs, timed or not, include those on the perfect crystal, and the semilocal search for the defect's structures."]}}